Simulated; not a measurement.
{"formula": "KPd2(PO4)3", "space_group": "R-3", "property": "spin–orbit splittings at the band edges", "method": {"name": "r²SCAN with spin–orbit coupling", "program": "dft", "known_error": "In our tests on 11 semiconductors with no atom heavier than tellurium, r²SCAN's split-off energies were typically 5% under the measured ones (in Carrier and Wei, arXiv:cond-mat/0403409), while its gaps are usually too narrow, and its spin splittings have had only one test against measurement (Sakano et al., arXiv:1205.3005)."}, "notes": ["The bands, and so the gap, were made self-consistent with spin–orbit coupling, with no atom moved.", "The crystal has an inversion, which with time reversal keeps every level twofold, so no band's spins are split.", "Coordinates of k are in the reciprocal axes of the conventional cell.", "The remaining notes are on the crystal's structure and ground state.", "In our tests on compounds of Rh, Ir, Pd, Pt or Au with oxygen or a halogen, the gap in r²SCAN was typically 30 to 50% narrower than HSE06's, which may itself be too wide."], "structure": {"cell": {"a": 8.093, "c": 23.082}, "sites": [["K", "3a", 0, 0, 0], ["K", "3b", 0, 0, 0.5], ["Pd", "6c", 0, 0, 0.1448], ["Pd", "6c", 0, 0, 0.3466], ["P", "18f", 0.0011, 0.2853, 0.2506], ["O", "18f", 0.0125, 0.2119, 0.1906], ["O", "18f", 0.0473, 0.8361, 0.09], ["O", "18f", 0.0991, 0.8724, 0.4004], ["O", "18f", 0.1003, 0.8675, 0.7018]], "relaxed_in": "r²SCAN", "starting_structure": "a guess, made by putting other elements into another crystal's structure, and relaxing or resizing it with learned potentials"}, "values": {"r²SCAN_gap_without_the_coupling_eV": 1.64, "r²SCAN_gap_with_the_coupling_eV": 1.64, "valence_top_at": "zone-boundary point k = (0.5, 0, 0.5)", "conduction_bottom_at": "near k = (0, 0.25, 0.5)", "valence_spin_splitting_meV": 0, "valence_spin_splitting_coefficient_α_eV_Å": 0, "conduction_spin_splitting_meV": 0, "conduction_spin_splitting_coefficient_α_eV_Å": 0}, "ground_state": {"method": "r²SCAN", "program": "dft", "energy_above_hull_meV_per_atom": 2, "magnetic_order": "none"}, "notes_on_the_results": {"notes": ["Without the coupling, neither edge is a threefold level that lies clear of the other bands, so no split-off energy is given."]}, "run_times": {"this_property": ["r²SCAN+SOC single point with band energies (36 atoms, 25 k-points, with a search for the band edges over many further k-points): 41 s on 16 vCPUs (Intel Xeon)."]}}